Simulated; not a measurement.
{"formula": "K2GdF6", "space_group": "P-62m", "property": "orbital make-up of the electronic states", "method": {"name": "r²SCAN, with Löwdin's projections of the states", "program": "our DFT code", "known_error": "In our tests on 61 crystals, our DFT code and VASP agreed within 0.05 eV on a centre and 1 point on a share nine times in ten, but another choice of orbitals often changes a share by 10 to 60% of itself, and typically moves a centre by 0.1 eV, or by 0.3 for an early metal's d and 0.7 for a metal's p."}, "notes": ["Our DFT code projects the states on free atoms' orbitals, made orthogonal by Löwdin's method, and our own script averages over energy, so counts and shares are approximate.", "A shell's centre is the mean energy of the middle 80% of its filled states, over all its element's atoms, and its marks are the means around their 10% and 90% points. Its count includes its share of the bonds, so a formally empty shell has one too.", "What a shell has below the lowest energy that is counted, as in the 2s bands of N, O and F, is left out, so its count can be short.", "r²SCAN puts Gd's filled 4f states about 3 eV too high, and its empty ones too low.", "Energies are from the valence-band top, and states are counted down to −12 eV, or −17 for K 3p. A shell may have gaps between its marks, so its centre is a mean and needn't be a level. Weight in a distant band can pull a mark far out, and the centre too.", "The shares of the highest filled and the lowest empty state are means over any states that are degenerate with them. Those within 0.3 eV can differ, since a flatter band nearby can outweigh that state.", "The rest of the states lies in shells that aren't named, such as most elements' outer s, or in no orbital, as between the atoms. Most metals' empty p shells aren't projected on, so their neighbours' counts and shares take in part of that weight.", "The d shell of Gd is wide enough to take in part of the neighbours' states, so its weight in the filled states can be too high.", "These states are calculated without spin–orbit coupling, which would split Gd 4f.", "The remaining notes are on the crystal's structure and ground state.", "r²SCAN can choose the wrong magnetic order, or give one to a crystal that really has none."], "caution": "The crystal's structure or ground state is in some doubt; see the notes after the results.", "values": {"filled_shells": {"K 3p": {"electrons_per_atom": 6.0, "centre_eV": -9.2, "lower_mark_eV": -9.4, "upper_mark_eV": -9.1}, "Gd 5d": {"electrons_per_atom": 0.9, "centre_eV": -2.09, "lower_mark_eV": -2.8, "upper_mark_eV": -1.1}, "Gd 4f": {"electrons_per_atom": 7.0, "centre_eV": -0.53, "lower_mark_eV": -1.5, "upper_mark_eV": -0.2}, "F 2p": {"electrons_per_atom": 5.6, "centre_eV": -1.22, "lower_mark_eV": -2.4, "upper_mark_eV": -0.3}}, "shares_within_0.3_eV_of_the_valence_band_top_percent": {"F 2p": 64, "Gd 4f": 34, "the rest": 1}, "shares_within_0.3_eV_of_the_conduction_band_bottom_percent": {"F 2p": 97, "Gd 4f": 2, "the rest": 1}, "shares_of_the_highest_filled_state_percent": {"F 2p": 86, "Gd 4f": 12, "the rest": 1}, "shares_of_the_lowest_empty_state_percent": {"F 2p": 97, "Gd 4f": 2, "the rest": 1}}, "structure": {"cell": {"a": 6.609, "c": 3.626}, "sites": [["K", "2c", "1/3", "2/3", 0], ["Gd", "1b", 0, 0, 0.5], ["F", "3f", 0.2299, 0, 0], ["F", "3g", 0.6515, 0, 0.5]], "relaxed_in": "r²SCAN", "starting_structure": "a calculated one from the Alexandria database"}, "ground_state": {"method": "r²SCAN", "program": "our DFT code", "energy_above_hull_meV_per_atom": 57, "magnetic_order": "antiferromagnetic", "kind_of_order_is_decided_in_this_method": false}, "notes_on_the_results": {"notes": ["The highest energy at which K 3p holds most of the states is −9.04 eV, and the next band begins 6.15 eV above that.", "The remaining notes are on the crystal's structure and ground state.", "Learned potentials relaxed some other structures of this formula and put them higher, and DFT didn't calculate them, so one may still be lower.", "The magnetic order is undecided, since the lowest states are too close to rank with confidence.", "In its magnetic order, a distortion shifts atoms by up to 0.07 Å, which is averaged out in the structure that is given.", "In r²SCAN, a gap as narrow as this crystal's is often half the real one, or less."]}, "run_times": {"this_property": ["Our DFT code, r²SCAN single point with density of states (36 atoms, 100 k-points, 384-point k-mesh for the density of states, spin-polarised): 21 min on 16 vCPUs (Intel Xeon)."]}}